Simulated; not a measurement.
{"material": "amorphous SiO₂/largely crystalline HfO₂ with an oxide layer of 75% Pm and 25% Eu", "family": "dipole layers between amorphous silica and largely crystalline hafnia", "design": {"dopant": "Eu", "codopant": "Pm", "share": 75}, "added_cations_1e14_per_cm2": {"Eu": 1.81, "Pm": 5.44}, "method": "Learned potentials made this structure. NEP89 quenched the two films, and PET-MAD relaxed them, and then, with every mass set to 25 u, melted the middle of the stack at 5000 K, held it at 3200 K for 4.5 ps, cooled it to 1400 K in 9 ps and then to 100 K, and relaxed it. r²SCAN in VASP at 420 eV (PAW, Γ point, dipole correction) then relaxed it for up to 12 steps, towards 0.12 eV/Å. Atoms tagged 0 stayed where the potentials put them, and those tagged 2 moved as one body. A threshold shift is the vacuum step of a blank, which is the same stack with a layer of HfO₂, less this stack's. The learned potential is poor for open 4f shells, so it melted Y in place of Eu, and only the DFT relaxation tells the two apart. There Eu is trivalent, with its 4f electrons held in the core, so their levels are left out of the gap. The learned potential is poor for open 4f shells, so it melted La in place of Pm, and only the DFT relaxation tells the two apart. There Pm is trivalent, with its 4f electrons held in the core, so their levels are left out of the gap. Our DFT code has no PAW file of Eu, Gd or Yb with 4f in the core, so VASP calculated these cells. The undoped ones are our DFT code's.", "check_against_measurements": "This method missed its check: for six elements, differences between mean shifts were 0.32 V off, where 0.25 was allowed and predicting no change gives 0.44. That supports a large change's direction, and not its size. The other quantities are unchecked. No measured shift was compared for Eu. No measured shift was compared for Pm.", "limits": "There is no silicon channel, gate metal or fixed charge, and the layer was put at the interface by hand. The potentials have no explicit long-range electrostatics. PET-MAD's energies favour large dipoles more than r²SCAN's do, so it probably exaggerates differences between layers. The slab's free faces can set its gap. The melt's height is fixed by an assumed volume for each oxide, which the added thickness mostly repeats.", "note": "This is one small glass. Its step scatters from glass to glass by 0.6 to 1.2 V, depending on the layer, so only the mean of many is a prediction. A state's shares are of its weight inside VASP's PAW spheres, and another division would give other shares.", "caution": "Some of these results are doubtful; see the notes after them.", "zero_of_the_shifts": "The blank only adds HfO₂ to HfO₂, which should shift nothing, yet its vacuum step lies 0.26 ± 0.05 V from that of the stack with no layer, for an unknown cause. So the zero of these shifts is unsure by about that much, and those from the blank were mostly more negative than the measured ones.", "threshold_shift_of_all_cells_V": {"mean": -0.5, "standard_error": 0.063, "cells": 128, "mean_from_the_stack_with_no_layer": -0.236}, "r2SCAN": {"vacuum_step_hafnia_less_silica_eV": -0.56, "slab_gap_eV": 3.637, "highest_filled_state_shares": {"Si": 0.0, "O": 0.86, "Hf": 0.02, "Pm": 0.07, "Eu": 0.05}, "lowest_empty_state_shares": {"Si": 0.0, "O": 0.16, "Hf": 0.84, "Pm": 0.0, "Eu": 0.0}, "threshold_shift_V": -0.98, "largest_force_left_eV_per_angstrom": 0.069, "dopants": {"Eu": {"effective_coordination_number": 5.29, "oxygen_bond_angstrom": 2.339, "share_of_its_oxygens_on_Si": 0.11, "share_of_its_oxygens_on_Hf": 0.67}, "Pm": {"effective_coordination_number": 4.62, "oxygen_bond_angstrom": 2.304, "share_of_its_oxygens_on_Si": 0.45, "share_of_its_oxygens_on_Hf": 0.45}}, "Si_O_Si_bridges": 43, "oxygens_on_one_Si": 11, "O_O_bonds": 0}, "structure_from_the_learned_potentials": {"cell_angstrom": [10.5, 10.5, 30.0], "elements": "Si O Si O O O O Si Si Si O Si Si O O O O O Si O O O Si Si O O Si O O Si Si O Si O O O O O Si O O Si O O O O O Si Si O O O O Si Si O O O O O O Si Si O O O O Si O Si O O O Hf Hf O Hf Hf O Hf Hf O O O O O O O O O Hf Hf Hf O O O O O O O Hf Hf Hf Hf O O O O Hf O O O Hf O O Hf O O O O O Hf O O O O O Hf O O O O Hf O Hf Hf Hf Hf O O O O O Hf O O O Pm Eu O Eu O Pm Pm O O O Pm O O Pm O O Pm", "tags": "11111001000011011001110101010110000100111000010100101100000111001011101122211121121121111122211112121112121211111212221211212212111211111211122111111111111111111111", "positions_angstrom": [[6.402, 6.922, 9.87], [0.917, 8.714, 16.263], [1.065, 3.626, 10.836], [4.787, 7.237, 15.768], [7.321, 0.353, 10.15], [4.228, 0.771, 6.248], [3.615, 0.023, 8.603], [10.305, 6.466, 10.432], [8.544, 1.323, 6.364], [1.654, 8.799, 6.869], [7.317, 7.693, 6.346], [6.32, 3.353, 6.4], [7.723, 5.924, 12.173], [7.178, 3.081, 10.341], [10.498, 6.438, 8.79], [6.442, 5.919, 11.13], [0.176, 4.982, 10.989], [3.289, 8.769, 6.699], [4.272, 9.977, 7.218], [6.758, 8.384, 10.476], [0.04, 0.242, 12.516], [2.071, 10.356, 18.639], [1.027, 1.058, 6.08], [5.786, 2.975, 9.474], [3.034, 5.487, 8.265], [4.863, 1.873, 10.262], [7.544, 6.204, 6.988], [8.838, 6.606, 11.154], [8.376, 9.32, 8.229], [4.88, 1.368, 11.836], [7.401, 2.899, 11.959], [3.107, 3.1, 7.375], [0.102, 6.146, 7.21], [7.594, 2.522, 5.816], [7.888, 10.376, 5.948], [9.124, 0.354, 14.741], [9.104, 5.886, 6.681], [1.35, 9.315, 8.41], [0.305, 0.805, 11.027], [9.859, 10.495, 10.008], [0.801, 7.54, 11.068], [2.081, 4.222, 7.91], [1.308, 1.248, 7.685], [0.946, 4.78, 6.902], [2.177, 1.953, 5.302], [0.037, 2.364, 10.888], [8.712, 1.345, 8.009], [6.929, 9.757, 11.297], [7.343, 9.203, 6.949], [6.665, 4.953, 6.408], [5.957, 2.395, 12.554], [1.139, 9.95, 5.822], [5.489, 10.282, 11.828], [3.956, 5.619, 9.592], [8.544, 0.18, 9.133], [5.803, 9.532, 7.34], [6.145, 2.661, 7.879], [0.892, 7.412, 6.56], [7.179, 6.339, 8.567], [7.924, 4.315, 12.543], [1.563, 3.605, 9.294], [9.008, 0.41, 13.143], [2.012, 0.276, 8.797], [4.918, 3.121, 5.564], [3.146, 5.983, 10.915], [10.025, 1.533, 5.72], [1.801, 0.463, 10.393], [1.688, 10.003, 16.991], [4.96, 4.358, 9.542], [3.613, 2.255, 6.074], [4.834, 7.028, 9.393], [8.038, 9.742, 12.489], [2.129, 9.671, 22.85], [9.135, 8.0, 23.98], [0.396, 5.563, 22.371], [0.278, 6.205, 20.46], [9.134, 2.64, 21.739], [7.434, 5.72, 18.394], [9.145, 4.573, 22.877], [4.152, 3.663, 18.963], [5.474, 7.827, 20.206], [7.386, 6.754, 24.108], [0.295, 8.945, 20.262], [2.368, 2.118, 19.822], [5.633, 1.607, 23.554], [9.092, 1.518, 19.961], [0.322, 2.823, 18.159], [4.059, 1.997, 17.815], [4.752, 3.356, 15.507], [7.307, 8.84, 16.32], [3.876, 0.272, 23.387], [7.377, 0.271, 23.398], [5.633, 8.008, 23.973], [3.754, 9.02, 20.245], [5.529, 10.139, 18.611], [7.464, 9.184, 20.218], [3.981, 6.354, 20.457], [3.888, 9.194, 24.69], [1.776, 6.826, 18.638], [9.136, 1.603, 23.57], [3.866, 0.528, 19.458], [9.45, 1.592, 16.339], [0.511, 1.213, 19.278], [3.896, 5.566, 22.37], [5.796, 4.452, 18.249], [2.135, 1.607, 23.552], [7.292, 6.402, 20.433], [2.124, 7.101, 22.173], [9.478, 4.607, 15.526], [3.89, 1.084, 21.546], [7.284, 1.168, 21.61], [5.6, 1.961, 19.837], [2.131, 2.661, 21.796], [5.646, 4.58, 22.867], [7.802, 1.141, 17.646], [0.375, 0.269, 23.397], [5.626, 7.1, 22.167], [3.885, 6.752, 24.111], [5.266, 0.019, 15.572], [0.381, 9.189, 24.698], [3.949, 3.711, 21.145], [7.25, 0.623, 19.505], [7.375, 9.192, 24.698], [5.831, 7.332, 18.354], [2.145, 4.577, 22.868], [0.386, 6.749, 24.117], [7.409, 3.667, 21.35], [7.401, 5.564, 22.37], [0.398, 3.669, 21.183], [2.621, 5.035, 15.009], [0.141, 5.527, 16.886], [5.634, 9.672, 22.838], [5.453, 8.852, 16.83], [10.494, 0.218, 17.527], [0.415, 4.876, 18.735], [9.082, 7.921, 20.227], [5.703, 2.667, 21.819], [2.132, 8.003, 23.978], [0.192, 2.985, 15.484], [10.114, 5.884, 14.221], [0.539, 1.191, 21.561], [9.138, 7.096, 22.172], [9.129, 9.667, 22.852], [1.99, 7.857, 20.232], [8.449, 1.797, 12.509], [8.855, 7.334, 18.379], [7.312, 6.591, 13.548], [9.172, 7.91, 15.98], [5.987, 1.885, 16.421], [2.612, 4.402, 17.971], [2.537, 3.081, 16.087], [8.961, 4.608, 18.915], [3.359, 10.072, 14.356], [5.806, 5.379, 15.031], [8.045, 2.997, 15.755], [3.564, 1.138, 12.671], [7.834, 5.716, 16.346], [2.488, 6.806, 16.513], [3.249, 9.171, 16.834], [2.058, 3.647, 12.054], [2.924, 8.353, 10.98], [2.864, 8.101, 13.093], [2.003, 0.764, 15.946], [1.715, 5.725, 13.042]]}, "structure_after_r2SCAN": {"cell_angstrom": [10.5, 10.5, 30.0], "elements": "Si O Si O O O O Si Si Si O Si Si O O O O O Si O O O Si Si O O Si O O Si Si O Si O O O O O Si O O Si O O O O O Si Si O O O O Si Si O O O O O O Si Si O O O O Si O Si O O O Hf Hf O Hf Hf O Hf Hf O O O O O O O O O Hf Hf Hf O O O O O O O Hf Hf Hf Hf O O O O Hf O O O Hf O O Hf O O O O O Hf O O O O O Hf O O O O Hf O Hf Hf Hf Hf O O O O O Hf O O O Pm Eu O Eu O Pm Pm O O O Pm O O Pm O O Pm", "tags": "11111001000011011001110101010110000100111000010100101100000111001011101122211121121121111122211112121112121211111212221211212212111211111211122111111111111111111111", "positions_angstrom": [[6.403, 6.968, 9.846], [1.175, 8.95, 16.023], [1.137, 3.676, 10.861], [5.017, 7.473, 15.583], [7.307, 0.377, 10.126], [4.228, 0.771, 6.248], [3.615, 0.023, 8.603], [10.334, 6.488, 10.425], [8.544, 1.323, 6.364], [1.654, 8.799, 6.869], [7.317, 7.693, 6.346], [6.32, 3.353, 6.4], [7.752, 5.942, 12.092], [7.2, 3.112, 10.27], [10.498, 6.438, 8.79], [6.441, 5.952, 11.089], [0.22, 5.017, 11.001], [3.289, 8.769, 6.699], [4.272, 9.977, 7.218], [6.737, 8.426, 10.457], [0.034, 0.168, 12.463], [2.465, 10.673, 18.322], [1.027, 1.058, 6.08], [5.788, 3.018, 9.452], [3.034, 5.487, 8.265], [4.844, 1.937, 10.233], [7.544, 6.204, 6.988], [8.843, 6.646, 11.066], [8.376, 9.32, 8.229], [4.879, 1.451, 11.806], [7.458, 2.93, 11.878], [3.107, 3.1, 7.375], [0.102, 6.146, 7.21], [7.594, 2.522, 5.816], [7.888, 10.376, 5.948], [9.196, 0.492, 14.64], [9.104, 5.886, 6.681], [1.35, 9.315, 8.41], [0.349, 0.804, 11.025], [9.886, 10.558, 9.972], [0.851, 7.574, 11.016], [2.081, 4.222, 7.91], [1.308, 1.248, 7.685], [0.946, 4.78, 6.902], [2.177, 1.953, 5.302], [0.169, 2.376, 10.966], [8.712, 1.345, 8.009], [6.876, 9.799, 11.278], [7.343, 9.203, 6.949], [6.665, 4.953, 6.408], [6.041, 2.393, 12.494], [1.139, 9.95, 5.822], [5.418, 10.326, 11.776], [3.984, 5.678, 9.554], [8.544, 0.18, 9.133], [5.803, 9.532, 7.34], [6.145, 2.661, 7.879], [0.892, 7.412, 6.56], [7.179, 6.339, 8.567], [8.018, 4.344, 12.415], [1.564, 3.612, 9.293], [9.013, 0.434, 13.056], [2.012, 0.276, 8.797], [4.918, 3.121, 5.564], [3.182, 6.102, 10.863], [10.025, 1.533, 5.72], [1.838, 0.415, 10.401], [1.995, 10.254, 16.706], [4.982, 4.416, 9.508], [3.613, 2.255, 6.074], [4.845, 7.092, 9.329], [7.983, 9.79, 12.468], [2.592, 9.942, 22.482], [9.598, 8.271, 23.612], [0.859, 5.834, 22.004], [0.761, 6.469, 20.114], [9.588, 2.925, 21.386], [7.875, 5.941, 18.152], [9.608, 4.845, 22.51], [4.57, 3.907, 18.611], [5.888, 8.104, 19.874], [7.849, 7.026, 23.74], [0.735, 9.182, 19.928], [2.845, 2.41, 19.498], [6.097, 1.879, 23.186], [9.531, 1.832, 19.608], [0.834, 3.152, 17.826], [4.453, 2.237, 17.487], [5.069, 3.61, 15.199], [7.664, 8.971, 16.001], [4.34, 0.543, 23.019], [7.841, 0.543, 23.031], [6.096, 8.279, 23.606], [4.177, 9.278, 19.86], [5.948, 10.423, 18.256], [7.924, 9.479, 19.868], [4.431, 6.631, 20.113], [4.351, 9.465, 24.322], [2.21, 7.087, 18.276], [9.599, 1.875, 23.202], [4.281, 0.792, 19.108], [9.757, 1.808, 16.043], [0.959, 1.566, 18.952], [4.359, 5.838, 22.002], [6.19, 4.756, 17.846], [2.598, 1.879, 23.184], [7.762, 6.679, 20.113], [2.588, 7.372, 21.806], [9.777, 4.811, 15.262], [4.352, 1.334, 21.188], [7.739, 1.456, 21.261], [6.036, 2.245, 19.493], [2.592, 2.943, 21.456], [6.109, 4.851, 22.499], [8.194, 1.405, 17.345], [0.838, 0.541, 23.029], [6.089, 7.371, 21.8], [4.349, 7.024, 23.743], [5.582, 0.125, 15.204], [0.844, 9.461, 24.331], [4.409, 3.992, 20.795], [7.674, 0.912, 19.184], [7.838, 9.464, 24.331], [6.304, 7.581, 18.067], [2.608, 4.849, 22.501], [0.849, 7.02, 23.749], [7.862, 3.943, 21.001], [7.864, 5.835, 22.002], [0.862, 3.93, 20.85], [2.877, 5.353, 14.743], [0.519, 5.809, 16.54], [6.098, 9.944, 22.47], [5.85, 9.056, 16.532], [10.89, 0.536, 17.244], [0.883, 5.194, 18.378], [9.513, 8.209, 19.899], [6.161, 2.945, 21.466], [2.595, 8.274, 23.611], [0.465, 3.193, 15.16], [10.297, 6.126, 13.944], [0.995, 1.47, 21.208], [9.602, 7.368, 21.804], [9.592, 9.938, 22.485], [2.422, 8.108, 19.873], [8.518, 1.821, 12.38], [9.293, 7.572, 18.07], [7.354, 6.599, 13.47], [9.551, 8.001, 15.797], [6.323, 2.039, 16.024], [3.033, 4.686, 17.687], [2.837, 3.314, 15.747], [9.428, 4.864, 18.613], [3.636, 10.124, 14.191], [6.11, 5.608, 15.124], [8.368, 3.243, 15.48], [3.578, 1.297, 12.672], [8.238, 5.95, 16.136], [2.769, 7.135, 16.155], [3.528, 9.386, 16.525], [2.186, 3.776, 12.024], [2.91, 8.39, 10.886], [2.948, 8.218, 12.981], [2.333, 0.942, 15.588], [1.869, 5.874, 12.875]]}, "notes_on_the_results": {"known_limit": "Where our DFT code holds a lanthanide's 4f shell in the core, it uses pslibrary's PAW files with an added f projector. That projector was set by agreement with VASP, so a repeat in VASP isn't wholly independent. "}, "run_times": ["melt and quench of 2 cells with the learned potential PET-MAD, 64 runs (164 atoms): 1,916 to 7,999 s each on 4 vCPUs (AMD EPYC, Intel Xeon).", "r²SCAN relaxation in VASP, 128 runs (164 atoms): 861 to 7,116 s each on 16 vCPUs (AMD EPYC, Intel Xeon).", "HSE06 single point in VASP, 4 runs (164 atoms): 1,146 to 2,007 s each on 16 vCPUs (AMD EPYC)."]}